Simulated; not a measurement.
{"formula": "Nb2O5", "space_group": "P2_1/m", "property": "lattice thermal conductivity", "of": {"temperature_K": 600}, "method": {"name": "the phonons' Boltzmann equation with three-phonon, four-phonon and isotope scattering, and wave-like tunnelling between branches, on forces from r²SCAN+rVV10", "program": "The DFT code, phono3py 4.13 and FourPhonon 1.3, with our own scripts for the force constants", "known_error": "In our test of r²SCAN+rVV10 near 300 K on 14 crystals of layers or chains, and none of molecules, it was typically a factor of 1.4 from the measured value, and mostly too high."}, "notes": ["The conductivity is a mean over directions, for the perfect lattice as it is at 0 K, whether or not that survives to this temperature.", "The force constants were fitted to the forces in 100 randomly displaced supercells, with Born charges found by perturbation theory with r²SCAN.", "The strongest bonds set the cubic forces' share, which says little of a loosely held atom.", "The carriers' medians are weighted by the heat that each mode carries, and that of the free path needn't be the product of the other two. These medians follow whichever modes still carry the heat, so more scattering can raise them.", "Branches are counted from the lowest at each wavevector.", "The phonons' mesh has 539 wavevectors, and a listed mode's share of the heat is that of all its equivalent wavevectors together. The modes nearest Γ also stand for the longer waves that the mesh misses, so their shares, and those of the lowest frequencies, depend on the mesh.", "Tunnelling between branches is in the conductivity, and is left out of the shares of the heat and of the medians.", "An element's sites are numbered in the order in which the structure lists them.", "Wavevectors q are in the reciprocal axes of the conventional cell.", "The remaining notes are on the crystal's structure and ground state.", "In a wide-gap oxide of Ti, V, Nb, Ta, Mo or W, the gap in r²SCAN+rVV10 is typically 0 to 15% below the measured edge of absorption, by our tests."], "caution": "Some of these results are doubtful; see the notes after them.", "structure": {"cell": {"a": 6.658, "b": 3.792, "c": 6.843, "beta": 90.36}, "sites": [["Nb", "2e", 0.1984, 0.25, 0.106], ["Nb", "2e", 0.734, 0.25, 0.3088], ["O", "2e", 0.0327, 0.25, 0.3223], ["O", "2e", 0.251, 0.25, 0.7914], ["O", "2e", 0.459, 0.25, 0.1729], ["O", "2e", 0.6712, 0.25, 0.5511], ["O", "2e", 0.8585, 0.25, 0.9682]], "relaxed_in": "r²SCAN+rVV10", "starting_structure": "a calculated one from the Materials Project"}, "values": {"conductivity_W_per_m_K": 3.4, "conductivity_by_axis_W_per_m_K": {"a": null, "b": 5.6, "c": null}, "isotopically_pure_conductivity_W_per_m_K": 3.4, "conductivity_in_100_nm_grains_W_per_m_K": 3.0, "frequency_below_which_heat_is_carried_in_100_nm_grains_cm-1": {"50%": 99, "90%": 615}, "percent_of_heat_by_the_lowest_three_branches_in_100_nm_grains": 53, "lattice_thermal_diffusivity_mm2_per_s": 1.1, "isochoric_heat_capacity_MJ_per_m3_K": 3.06, "heat_carriers": {"median_free_path_nm": 5.5, "median_speed_km_per_s": 3.1, "median_lifetime_ps": 1.9, "percent_of_heat_capacity_that_carries_half_the_heat": 2.1}, "frequency_below_which_heat_is_carried_cm-1": {"50%": 79, "90%": 558}, "percent_of_heat_by_frequency_cm-1": {"0 to 100": 57, "100 to 200": 18, "200 to 300": 8, "300 to 400": 4, "400 to 500": 2, "500 to 600": 2, "600 to 700": 2, "700 to 800": 4, "over 800": 3}, "percent_of_heat_by_branch": {"1": 22, "2": 20, "3": 18, "4": 4, "5": 3, "6": 2, "7 to 42": 31}, "modes_that_carry_the_most_heat": [{"branch": 1, "at": "q = (0, 0, 1/7)", "equivalent_wavevectors": 2, "frequency_cm-1": 8, "speed_km_per_s": 6.0, "lifetime_ps": 17, "percent_of_heat": 3.5}, {"branch": 2, "at": "q = (0, 1/11, 0)", "equivalent_wavevectors": 2, "frequency_cm-1": 28, "speed_km_per_s": 3.5, "lifetime_ps": 34, "percent_of_heat": 2.9}, {"branch": 2, "at": "q = (1/7, 0, 0)", "equivalent_wavevectors": 2, "frequency_cm-1": 24, "speed_km_per_s": 3.2, "lifetime_ps": 30, "percent_of_heat": 1.8}, {"branch": 3, "at": "q = (0, 1/11, 1/7)", "equivalent_wavevectors": 4, "frequency_cm-1": 59, "speed_km_per_s": 6.2, "lifetime_ps": 4.4, "percent_of_heat": 1.8}, {"branch": 3, "at": "q = (0, 1/11, 0)", "equivalent_wavevectors": 2, "frequency_cm-1": 55, "speed_km_per_s": 6.4, "lifetime_ps": 5.6, "percent_of_heat": 1.6}, {"branch": 3, "at": "q = (1/7, 1/11, 0)", "equivalent_wavevectors": 4, "frequency_cm-1": 66, "speed_km_per_s": 5.6, "lifetime_ps": 4.4, "percent_of_heat": 1.5}, {"branch": 1, "at": "q = (0, 1/11, 0)", "equivalent_wavevectors": 2, "frequency_cm-1": 21, "speed_km_per_s": 3.0, "lifetime_ps": 24, "percent_of_heat": 1.5}, {"branch": 1, "at": "q = (1/7, 0, 0)", "equivalent_wavevectors": 2, "frequency_cm-1": 18, "speed_km_per_s": 3.1, "lifetime_ps": 23, "percent_of_heat": 1.3}], "heat_capacity_weighted_anharmonic_linewidth_percent_of_frequency": 4.8, "cubic_forces_at_classical_thermal_displacements_percent_of_harmonic": 20, "four_phonon_percent_of_heat_carrying_phonons_scattering": 14, "tunnelling_percent_of_conductivity": 19}, "ground_state": {"method": "r²SCAN+rVV10", "program": "dft", "energy_above_hull_meV_per_atom": 68, "magnetic_order": "none"}, "notes_on_the_results": {"notes": ["The lowest value by direction isn't settled, since much of it is tunnelling between modes, which this method overestimates across weakly bound layers or chains. So only the highest counts as a value.", "The conductivity would be 15% higher without four-phonon scattering, and 2% lower in the relaxation-time approximation.", "Our own correction for the longest sound waves, which phono3py's mesh samples poorly, gives 9% of the conductivity.", "The grains' walls are taken to scatter every phonon. The conductivity in grains includes 0.65 W/(m K) of tunnelling, which was calculated again with the walls' scattering added to the modes' widths.", "Tunnelling isn't calculated again for the mean values without four-phonon scattering and with one isotope of each element, but is held at 0.65 W/(m K).", "By the fitted force constants, the lowest optical mode at Γ is 96 cm⁻¹, moving the atoms mostly along a, with 87% of its kinetic energy on Nb (48% on Nb2 and 39% on Nb1) and 13% on O; and the lowest mode of the waves that double the cell, at q = (0, 0, 1/2), is 25 cm⁻¹, with 73% of its kinetic energy on Nb (43% on Nb1 and 31% on Nb2) and 27% on O. Under 40 cm⁻¹ the fit can be off by tens of cm⁻¹, and can hide a weak instability. A mode can be low because its atoms are heavy, so these shares needn't show which atom is held most loosely. But a separate calculation by frozen waves gave 39 cm⁻¹ for the lowest mode of the waves that double the cell. So at least one of the two calculations is off there, and the conductivity may be too.", "At 600 K its phonons are strongly damped. Heat then also shifts their frequencies, which is left out, and can change the value by a third or more.", "A separate calculation of its harmonic spectrum, by frozen waves, found no imaginary mode at its own wavevectors.", "The remaining notes are on the crystal's structure and ground state.", "The crystal's relaxation moved far from the starting structure.", "The crystal lies 68 meV per atom above another structure of this formula, a measured one (COD 1528678) in space group C2/c."]}, "run_times": {"this_property": ["Drawing of randomly displaced supercells: 2 s on 4 vCPUs (AMD EPYC).", "r²SCAN+rVV10 single point, 26 runs: from 17 s to 24 s (both of those: 42 atoms, 2×2×2 k-mesh) on 4 vCPUs (AMD EPYC), summing to 8.5 min.", "r²SCAN+rVV10 single point, 78 runs: from 7 s (70 atoms, 4 k-points) to 16 s (70 atoms, 10 k-points) on 16 vCPUs (AMD EPYC), summing to 13 min.", "r²SCAN DFPT permittivity and Born charges with their ground state (14 atoms, 48 k-points, further k-points of its own for the field's response): 11 s on 16 vCPUs (AMD EPYC).", "phono3py and FourPhonon, phonon Boltzmann transport with three-phonon scattering and randomly sampled four-phonon processes, after a fit of force constants to given forces (14 atoms, 539 three-phonon q-points): 4.7 min on 16 vCPUs (AMD EPYC).", "Together these used 5.4 vCPU-hours."]}}